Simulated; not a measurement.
{"formula": "Y5Ag4Au", "space_group": "P4/mmm", "property": "orbital make-up of the electronic states", "method": {"name": "r²SCAN, with Löwdin's projections of the states", "program": "our DFT code", "known_error": "In our tests on 61 crystals, our DFT code and VASP agreed within 0.05 eV on a centre and 1 point on a share nine times in ten, but another choice of orbitals often changes a share by 10 to 60% of itself, and typically moves a centre by 0.1 eV, or by 0.3 for an early metal's d and 0.7 for a metal's p."}, "notes": ["Our DFT code projects the states on free atoms' orbitals, made orthogonal by Löwdin's method, and our own script averages over energy, so counts and shares are approximate.", "A shell's centre is the mean energy of the middle 80% of its filled states, over all its element's atoms, and its marks are the means around their 10% and 90% points. Its count includes its share of the bonds, so a formally empty shell has one too.", "Energies are from the Fermi level, and states are counted down to −12 eV, or −17 for Y 4d. A shell may have gaps between its marks, so its centre is a mean and needn't be a level. Weight in a distant band can pull a mark far out, and the centre too.", "Densities of states are of both spins, and are converged to about 5%, except beside narrow peaks and in dips. Those at the Fermi level are averaged over about 0.1 eV, so beside a steep edge they take in its tail.", "The rest of the states lies in shells that aren't named, such as most elements' outer s, or in no orbital, as between the atoms. Most metals' empty p shells aren't projected on, so their neighbours' counts and shares take in part of that weight.", "The d shell of Y is wide enough to take in part of the neighbours' states, so its weight in the filled states and at the Fermi level can be too high.", "These states are calculated without spin–orbit coupling, which would split Au 5d."], "values": {"filled_shells": {"Y 4d": {"electrons_per_atom": 2.1, "centre_eV": -2.04, "lower_mark_eV": -5.4, "upper_mark_eV": -0.3}, "Ag 4d": {"electrons_per_atom": 9.7, "centre_eV": -5.22, "lower_mark_eV": -5.6, "upper_mark_eV": -4.7}, "Au 5d": {"electrons_per_atom": 9.6, "centre_eV": -5.07, "lower_mark_eV": -5.6, "upper_mark_eV": -4.2}}, "states_at_the_fermi_level_per_eV_per_atom": 0.55, "mean_states_per_eV_per_atom_in_ranges_from_the_fermi_level": {"−1.5 to 0 eV": 0.58, "−0.3 to 0 eV": 0.58, "0 to 0.3 eV": 0.59, "0 to 1.5 eV": 0.83}, "shares_at_the_fermi_level_percent": {"Y 4d": 67, "Ag 4d": 4, "Au 5d": 1, "the rest": 28}, "states_at_the_fermi_level_per_eV_per_atom_of_its_element": {"Y 4d": 0.73, "Ag 4d": 0.054, "Au 5d": 0.07}}, "structure": {"cell": {"a": 3.622, "c": 18.049}, "sites": [["Y", "1a", 0, 0, 0], ["Y", "2g", 0, 0, 0.2013], ["Y", "2g", 0, 0, 0.403], ["Ag", "2h", 0.5, 0.5, 0.1003], ["Ag", "2h", 0.5, 0.5, 0.3006], ["Au", "1d", 0.5, 0.5, 0.5]], "relaxed_in": "r²SCAN", "starting_structure": "a calculated one from the Open Quantum Materials Database"}, "ground_state": {"method": "r²SCAN", "program": "our DFT code", "energy_above_hull_meV_per_atom": 4, "magnetic_order": "none"}, "notes_on_the_results": {"notes": ["Within 1.5 eV of the Fermi level the density of states, per eV and atom and averaged over about 0.1 eV, is highest (1.77) at +0.65 eV. It stays above half of that from +0.38 to +0.88 eV. Within 1.5 eV of the Fermi level it is lowest (0.10) at +1.10 eV."]}, "run_times": {"this_property": ["Our DFT code, r²SCAN single point with density of states (10 atoms, 300 k-points, 1,296-point k-mesh for the density of states): 22 s on 16 vCPUs (AMD EPYC)."]}}